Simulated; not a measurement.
{"formula": "C10H8CuN2O6PV", "space_group": "P-1", "property": "electric field gradients and quadrupole couplings", "method": {"name": "r²SCAN+rVV10", "program": "dft", "known_error": "In our tests on 74 crystals, none a known magnet or with a U, 83 quadrupole couplings lay typically 10% from the measured ones, but small ones can be far off, and in four salts with nearly degenerate d orbitals Fe's Mössbauer splittings were mostly 1.6 to 3 times too large."}, "notes": ["The gradients are for atoms at rest. Vzz is the tensor's principal value of largest size. A coupling is the size of eQVzz/h, for the isotope's tabulated quadrupole moment Q (Stone, IAEA, INDC(NDS)-0833, 2021). A site's number counts its element's sites in the structure's order.", "The gradients are those of the magnetic state, whose order, uneven filling of the orbitals or slight distortion can give a site a gradient or an asymmetry that the structure's symmetry forbids. Where it makes a site's atoms differ, the largest is given. An NQR line leaves out the hyperfine field of that order, which would split it.", "Our tests had no ²H, and no ¹⁴N in a molecule. Where water or a CH₃, NH₃ or NH₄ group turns, a measured coupling is an average, and can be far smaller.", "The remaining notes are on the crystal's structure and ground state.", "r²SCAN binds monovalent Cu in oxides too weakly against divalent Cu and the metal, by about 0.1 eV for each Cu atom in our test against measurement. So it makes Cu₂O unstable against CuO and Cu, though the real one is stable.", "Without a U, the gap in r²SCAN+rVV10 of a compound with moments on an open d shell can be several times too narrow.", "r²SCAN+rVV10 can choose the wrong magnetic order, or give one to a crystal that really has none."], "caution": "Some of these results are doubtful; see the notes after them.", "values": {"sites": {"N1": {"Vzz_1e21_V_per_m2": -5.59, "asymmetry": 0.01, "isotope": "14N", "quadrupole_coupling_size_MHz": 2.76, "highest_NQR_line_MHz": 2.08}, "N2": {"Vzz_1e21_V_per_m2": -5.56, "asymmetry": 0.03, "isotope": "14N", "quadrupole_coupling_size_MHz": 2.75, "highest_NQR_line_MHz": 2.08}, "H1": {"Vzz_1e21_V_per_m2": 2.76, "asymmetry": 0.07, "isotope": "2H", "quadrupole_coupling_size_MHz": 0.191, "highest_NQR_line_MHz": 0.146}, "H2": {"Vzz_1e21_V_per_m2": 2.78, "asymmetry": 0.07, "isotope": "2H", "quadrupole_coupling_size_MHz": 0.192, "highest_NQR_line_MHz": 0.148}, "H3": {"Vzz_1e21_V_per_m2": 2.81, "asymmetry": 0.09, "isotope": "2H", "quadrupole_coupling_size_MHz": 0.194, "highest_NQR_line_MHz": 0.15}, "H4": {"Vzz_1e21_V_per_m2": 2.72, "asymmetry": 0.05, "isotope": "2H", "quadrupole_coupling_size_MHz": 0.188, "highest_NQR_line_MHz": 0.143}, "H5": {"Vzz_1e21_V_per_m2": 2.69, "asymmetry": 0.05, "isotope": "2H", "quadrupole_coupling_size_MHz": 0.186, "highest_NQR_line_MHz": 0.142}, "H6": {"Vzz_1e21_V_per_m2": 2.74, "asymmetry": 0.05, "isotope": "2H", "quadrupole_coupling_size_MHz": 0.19, "highest_NQR_line_MHz": 0.144}, "H7": {"Vzz_1e21_V_per_m2": 2.92, "asymmetry": 0.07, "isotope": "2H", "quadrupole_coupling_size_MHz": 0.202, "highest_NQR_line_MHz": 0.155}, "H8": {"Vzz_1e21_V_per_m2": 2.82, "asymmetry": 0.04, "isotope": "2H", "quadrupole_coupling_size_MHz": 0.195, "highest_NQR_line_MHz": 0.148}, "Cu": {"Vzz_1e21_V_per_m2": -10.1, "asymmetry": 0.1, "Vzz_axis": "at 83° to its shortest bond (to O)", "isotope": "63Cu", "quadrupole_coupling_size_MHz": 53.8, "highest_NQR_line_MHz": 27.0}, "V": {"Vzz_1e21_V_per_m2": -4.12, "asymmetry": 0.33, "isotope": "51V", "quadrupole_coupling_size_MHz": 5.18, "highest_NQR_line_MHz": 1.1}, "C1": {"Vzz_1e21_V_per_m2": 2.4, "asymmetry": 0.98}, "C2": {"Vzz_1e21_V_per_m2": 3.55, "asymmetry": 0.91}, "C3": {"Vzz_1e21_V_per_m2": 3.13, "asymmetry": 0.23}, "C4": {"Vzz_1e21_V_per_m2": 3.96, "asymmetry": 0.03}, "C5": {"Vzz_1e21_V_per_m2": 2.75, "asymmetry": 0.15}, "C6": {"Vzz_1e21_V_per_m2": -2.24, "asymmetry": 0.83}, "C7": {"Vzz_1e21_V_per_m2": 3.45, "asymmetry": 0.25}, "C8": {"Vzz_1e21_V_per_m2": 3.46, "asymmetry": 0.16}, "C9": {"Vzz_1e21_V_per_m2": 3.3, "asymmetry": 0.93}, "C10": {"Vzz_1e21_V_per_m2": 4.01, "asymmetry": 0.02}, "P": {"Vzz_1e21_V_per_m2": -3.72, "asymmetry": 0.62}, "O1": {"Vzz_1e21_V_per_m2": 9.31, "asymmetry": 0.18, "isotope": "17O", "quadrupole_coupling_size_MHz": 5.76, "highest_NQR_line_MHz": 1.72}, "O2": {"Vzz_1e21_V_per_m2": -4.72, "asymmetry": 0.58, "isotope": "17O", "quadrupole_coupling_size_MHz": 2.92, "highest_NQR_line_MHz": 0.829}, "O3": {"Vzz_1e21_V_per_m2": -3.4, "asymmetry": 0.54, "isotope": "17O", "quadrupole_coupling_size_MHz": 2.11, "highest_NQR_line_MHz": 0.601}, "O4": {"Vzz_1e21_V_per_m2": 9.94, "asymmetry": 0.43, "isotope": "17O", "quadrupole_coupling_size_MHz": 6.15, "highest_NQR_line_MHz": 1.79}, "O5": {"Vzz_1e21_V_per_m2": 9.03, "asymmetry": 0.49, "isotope": "17O", "quadrupole_coupling_size_MHz": 5.59, "highest_NQR_line_MHz": 1.61}, "O6": {"Vzz_1e21_V_per_m2": 9.21, "asymmetry": 0.46, "isotope": "17O", "quadrupole_coupling_size_MHz": 5.7, "highest_NQR_line_MHz": 1.65}}}, "structure": {"cell": {"a": 5.485, "b": 10.099, "c": 11.574, "alpha": 73.31, "beta": 80.01, "gamma": 87.45}, "sites": [["N", "2i", 0.0774, 0.2638, 0.157], ["N", "2i", 0.4039, 0.188, 0.2991], ["H", "2i", 0.0837, 0.4931, 0.6975], ["H", "2i", 0.0803, 0.7759, 0.978], ["H", "2i", 0.1533, 0.4278, 0.4338], ["H", "2i", 0.2565, 0.8575, 0.4783], ["H", "2i", 0.3094, 0.9439, 0.6563], ["H", "2i", 0.3828, 0.4376, 0.842], ["H", "2i", 0.386, 0.5869, 0.9848], ["H", "2i", 0.468, 0.3309, 0.5662], ["Cu", "2i", 0.3315, 0.1187, 0.1656], ["V", "2i", 0.1357, 0.8001, 0.247], ["C", "2i", 0.076, 0.3379, 0.2374], ["C", "2i", 0.0868, 0.7095, 0.9192], ["C", "2i", 0.0883, 0.5534, 0.7609], ["C", "2i", 0.2556, 0.523, 0.8422], ["C", "2i", 0.2567, 0.6035, 0.9212], ["C", "2i", 0.2551, 0.2913, 0.3211], ["C", "2i", 0.2733, 0.3452, 0.417], ["C", "2i", 0.3962, 0.8137, 0.534], ["C", "2i", 0.4249, 0.863, 0.6314], ["C", "2i", 0.4492, 0.2909, 0.4907], ["P", "2i", 0.3273, 0.109, 0.8907], ["O", "2i", 0.1263, 0.2069, 0.8299], ["O", "2i", 0.1225, 0.9361, 0.2967], ["O", "2i", 0.1222, 0.6635, 0.3623], ["O", "2i", 0.2459, 0.0696, 0.0279], ["O", "2i", 0.3661, 0.9878, 0.8372], ["O", "2i", 0.4355, 0.7962, 0.1466]], "relaxed_in": "r²SCAN+rVV10", "starting_structure": "a measured one from the Crystallography Open Database"}, "ground_state": {"method": "r²SCAN+rVV10", "program": "dft", "energy_above_hull_meV_per_atom": 204, "magnetic_order": "antiferromagnetic"}, "notes_on_the_results": {"notes": ["By Löwdin's projections, Cu's d orbitals hold 9.27 electrons, and dxy + dx²−y² − (dxz + dyz)/2 − dz² is −0.57, with z along the axis of Vzz. These counts move charge from anions to cations, so they compare only between sites with like neighbours, and to about 0.03 electron. A positive imbalance makes Vzz more positive, but uneven p orbitals, which aren't counted, often outweigh it.", "Where the asymmetry is near 1, Vzz's sign and axis say little."]}, "run_times": {"this_property": ["r²SCAN+rVV10 single point with electric field gradients (58 atoms, 72 k-points, spin-polarised): 2.6 min on 16 vCPUs (AMD EPYC).", "r²SCAN+rVV10 single point (58 atoms, 72 k-points, spin-polarised): 4.3 min on 16 vCPUs (AMD EPYC).", "Together these used 1.8 vCPU-hours."]}}